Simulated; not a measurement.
{"formula": "Bi4V2O11", "space_group": "P-1", "property": "Bader charges", "method": {"name": "r²SCAN, with Bader's analysis of the density", "program": "our DFT code", "known_error": "In our tests on over 100 crystals, our DFT code's and VASP's mean charges of an element differed by 0.01 e in the median, and by about 0.3 e at most, in perchlorates, where our DFT code's match a calculation with all the electrons."}, "notes": ["Sites are numbered by element in the order of the structure's list, and are given only where an element's atoms differ by 0.05 e or more.", "A Bader charge is not an oxidation state: in a salt it's usually smaller, and in an alloy it also counts how the atoms share the space.", "Our own script averages the atoms' charges, and gives any maximum of the density on a bond between two like atoms of a non-metal or metalloid to those atoms.", "The values leave out spin–orbit coupling."], "caution": "The crystal's structure or ground state is in some doubt; see the notes after the results.", "values": {"mean_charges_e": {"Bi": 2.02, "V": 2.26, "O": -1.15}, "charges_of_unlike_sites_e": {"O1": -1.17, "O2": -1.25, "O3": -1.09, "O4": -1.1, "O5": -1.03, "O6": -1.24}, "mean_basin_volumes_Å3": {"Bi": 18.3, "V": 7.4, "O": 14.7}}, "structure": {"cell": {"a": 5.675, "b": 5.665, "c": 8.167, "alpha": 72.41, "beta": 86.84, "gamma": 85.68}, "sites": [["Bi", "2i", 0.2508, 0.4685, 0.6642], ["Bi", "2i", 0.2617, 0.085, 0.346], ["V", "2i", 0.2283, 0.7528, 0.0264], ["O", "1a", 0, 0, 0], ["O", "2i", 0.0168, 0.7629, 0.4939], ["O", "2i", 0.1142, 0.4876, 0.1516], ["O", "2i", 0.3386, 0.7291, 0.8324], ["O", "2i", 0.4376, 0.8053, 0.1438], ["O", "2i", 0.4877, 0.2574, 0.4879]], "relaxed_in": "r²SCAN", "starting_structure": "a calculated one from the Alexandria database"}, "ground_state": {"method": "r²SCAN", "program": "our DFT code", "energy_above_hull_meV_per_atom": 11, "magnetic_order": "none"}, "notes_on_the_results": {"notes": ["The remaining notes are on the crystal's structure and ground state.", "Such an estimate is often off by about 10 meV per atom. The estimate rests on a structure that a learned potential relaxed, and DFT didn't.", "Another structure of this formula, one from the Materials Project in space group P2_1/c, lies 5 meV per atom below the crystal.", "Without spin–orbit coupling, a wide gap in r²SCAN of an oxide of Bi is typically within about 10% of the measured edge of absorption."]}, "run_times": {"this_property": ["Our DFT code, r²SCAN single point with Bader charges (17 atoms, 196 k-points): 16 s on 16 vCPUs (AMD EPYC)."]}}